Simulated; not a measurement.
{"material": "amorphous Si₅₈Ca₁₆Ti₁₅B₁₁ oxide", "nominal_atomic_percent": {"B": 3.95, "Ca": 5.75, "O": 64.09, "Si": 20.83, "Ti": 5.39}, "how_its_cells_were_made": "The learned potential PET-MAD-S 1.6 cooled 6 melts of about 101 atoms (starting temperature 4100 to 4300 K) at 110 to 120 K/ps, with its pressure corrected to DFT's, to 45% of their starting temperature, and then to 300 K in a few ps. VASP, in r²SCAN+rVV10 without spin, then relaxed each glass's atoms and volume at 0 K. Springs kept the hot anions from pairing. So fast a quench leaves more disorder than a real glass has, and the composition may really crystallise or unmix.", "cell": "Number 1 of 6. One cell's values scatter about the glass's.", "atoms_in_the_cell": {"B": 4, "Ca": 6, "O": 64, "Si": 21, "Ti": 5}, "structure": {"method": "A learned potential's quench, last relaxed in r²SCAN+rVV10 by our DFT code.", "cubic_cell_side_angstrom": 11.129, "positions_angstrom": {"B": [[9.77, 8.27, 2.66], [3.23, 7.65, 5.69], [8.88, 1.5, 6.1], [0.11, 2.87, 0.4]], "Ca": [[6.77, 3.65, 7.64], [10.31, 0.87, 9.48], [7.04, 3.79, 4.3], [2.6, 4.09, 2.09], [10.55, 5.24, 2.55], [4.05, 4.24, 5.45]], "O": [[5.47, 10.63, 5.74], [7.83, 8.79, 0.68], [5.8, 2.31, 5.71], [1.94, 10.72, 6.52], [0.53, 3.55, 1.43], [10.8, 8.91, 1.96], [0.93, 0.09, 1.57], [8.12, 9.75, 7.45], [5.91, 3.3, 9.7], [8.67, 4.08, 9.28], [7.05, 6.54, 10.4], [9.77, 0.01, 2.96], [2.78, 10.66, 3.44], [2.67, 8.05, 6.84], [4.2, 6.65, 5.71], [4.03, 10.85, 10.97], [9.35, 7.08, 2.15], [4.98, 9.28, 3.5], [3.82, 6.2, 1.53], [1.72, 1.41, 8.36], [2.84, 8.54, 1.96], [2.17, 4.09, 9.02], [6.43, 5.33, 5.9], [5.67, 9.98, 8.91], [6.55, 6.26, 1.95], [4.34, 5.65, 9.81], [8.66, 0.94, 4.93], [3.1, 1.51, 1.67], [8.6, 2.89, 6.26], [5.02, 4.62, 3.38], [8.1, 10.62, 9.77], [4.57, 8.31, 10.42], [5.11, 4.19, 0.9], [9.08, 5.29, 0.58], [7.36, 10.23, 4.07], [11.09, 3.01, 5.5], [5.54, 1.62, 0.69], [2.92, 9.81, 8.93], [4.53, 3.96, 7.59], [10.85, 10.14, 8.11], [1.65, 7.24, 0.01], [2.42, 2.18, 5.94], [1.44, 6.13, 2.34], [5.84, 7.1, 7.79], [9.39, 0.88, 7.23], [0.93, 2.15, 10.65], [0.79, 7.85, 8.53], [9.79, 8.33, 10.25], [9.91, 2.77, 0.0], [10.8, 5.56, 9.51], [2.83, 8.2, 4.52], [9.2, 8.79, 3.73], [6.34, 8.11, 5.42], [2.1, 4.07, 4.26], [7.55, 3.23, 0.58], [1.29, 1.66, 3.61], [6.72, 0.85, 7.7], [9.25, 4.56, 4.34], [9.92, 4.93, 7.01], [4.14, 0.97, 7.37], [10.96, 3.07, 8.56], [9.95, 10.04, 5.57], [3.53, 2.35, 10.34], [9.86, 10.68, 0.32]], "Si": [[2.56, 0.98, 7.03], [2.38, 7.06, 1.46], [7.1, 10.55, 8.45], [8.77, 3.93, 10.95], [1.4, 2.75, 4.8], [8.85, 9.52, 10.81], [5.8, 6.79, 6.19], [6.01, 3.07, 0.15], [3.38, 9.16, 3.34], [8.99, 10.42, 4.24], [9.78, 3.94, 5.7], [9.63, 10.34, 7.09], [5.17, 5.41, 1.99], [2.04, 0.67, 2.59], [4.29, 9.76, 9.81], [10.63, 10.5, 1.77], [4.0, 1.27, 0.3], [10.13, 4.48, 8.55], [6.08, 9.54, 4.68], [1.36, 2.75, 9.18], [5.52, 0.94, 6.51]], "Ti": [[0.2, 7.25, 10.01], [5.48, 6.96, 9.57], [4.05, 3.94, 9.24], [1.68, 9.3, 7.73], [7.9, 6.89, 0.87]]}}, "density": {"method": "The volume that VASP's r²SCAN+rVV10 gave after the learned potential's quench.", "known_error": "It was 4% from the measured density (root mean square) in 45 oxide glasses and dense films.", "g_per_cm3": 2.57}, "thermal_conductivity": {"method": "Calculated by the harmonic theory of Allen and Feldman, in r²SCAN+rVV10 without spin, by our plane-wave PAW DFT code. That relaxed the cell's atoms again at its volume, to 0.003 eV/Å, and found its force constants by perturbation theory, at 500 eV and Γ. They were interpolated to 4×4×4 wavevectors, with the long-ranged forces of the Born charges. A mode's diffusivity sums its couplings to the others by the heat flux, and we gave that sum's delta function a Gaussian's standard deviation of 1.4 meV, which is four spacings of the lower half of the modes. The modes have Bose–Einstein statistics, and the structure is frozen at every temperature. Anharmonicity, the long free paths of sound waves, any electrons' heat and a film's interfaces are left out.", "known_error": "It usually reads low, and it failed its check on films. For about 55 bulk oxide glasses at room temperature, it gave a median 0.8 of the measured value, and 0.65 to 1.1 for eight in ten. About a quarter of those were measured as diffusivities, which we multiplied by our own heat capacities. For 19 oxide and nitride films the median was 0.8 too, but that range was 0.5 to 1.6, and it predicted the changes between one laboratory's films no better than assuming none. In–Zn and In–Ga–Zn oxides read 0.45 to 0.75, and no oxide of Hf or Zr could be checked. Other temperatures are nearly unchecked, and the cold values can be much lower still, as Si₃N₄'s was at 100 K.", "at_300_k_w_per_m_k": 0.841, "along_x_y_and_z_at_300_k_w_per_m_k": [0.917, 0.802, 0.805], "by_temperature_w_per_m_k": {"100 K": 0.444, "150 K": 0.603, "200 K": 0.71, "250 K": 0.785, "300 K": 0.841, "400 K": 0.917, "500 K": 0.964, "600 K": 0.995}}, "dielectric_response": {"method": "Perturbation theory in r²SCAN+rVV10 by our DFT code, on a shifted 2×2×2 mesh, with the ions' part from the harmonic modes at Γ. One soft mode can dominate that part in a cell.", "known_error": "These weren't themselves checked against measurements. In 356 oxide cells both constants were a median 2% above those of a method in VASP, whose static constant erred by about 25% against measured oxides. That one was 1.6 to 1.8 times too high for five of nine films with much La or Zr, and only 0.4 to 0.6 of the four highest measured constants, those of Nb₂O₅, SrTa₂O₆, LaLuO₃ and a bismuth borate.", "electronic_dielectric_constant": 2.63, "static_dielectric_constant": 6.51, "mean_born_charges_e": {"B": 2.26, "Ca": 2.4, "O": -1.79, "Si": 3.36, "Ti": 4.12}}, "run_times": ["r²SCAN+rVV10 relaxation, perturbation theory with a field and Allen–Feldman sums in our DFT code (100 atoms): 505 s on 16 vCPUs (AMD EPYC)."]}